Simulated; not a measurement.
{"formula": "GeV3O9", "space_group": "Cc", "property": "effective masses", "method": {"name": "r²SCAN+U without spin–orbit coupling or phonons, as the bare bands' conductivity masses, averaged over each edge's carriers at 300 K", "program": "The DFT code and BoltzTraP2 26.3.1"}, "notes": ["A carrier's mass is the harmonic mean over directions.", "The distance to the next band is the least at one k-point, among the states within 0.1 eV of the edge.", "A density-of-states mass is that of one band with both spins which would hold as many carriers.", "The moments are held in their order, which a real crystal may have lost at 300 K. Another order, even of nearly the same energy, can halve or double a heavy mass.", "These masses can depend strongly on the U, and with the same U two codes differed by a quarter in one of our tests. Real carriers in such a crystal may hop as small polarons, which are left out.", "Coordinates of k are in the reciprocal axes of the conventional cell.", "The remaining notes are on the crystal's structure and ground state.", "r²SCAN+U can choose the wrong magnetic order, or give one to a crystal that really has none.", "A U can give moments to a compound with one d electron that really has none, as it does the metal SrVO₃, and VO₂, whose ions really pair."], "caution": "Some of these results are doubtful; see the notes after them.", "structure": {"cell": {"a": 13.851, "b": 6.866, "c": 9.884, "beta": 126.35}, "sites": [["Ge", "4a", 0, 0.2456, 0], ["V", "4a", 0.1199, 0.4023, 0.8116], ["V", "4a", 0.2525, 0.0196, 0.7529], ["V", "4a", 0.3738, 0.3994, 0.6811], ["O", "4a", 0.0108, 0.3586, 0.8379], ["O", "4a", 0.0848, 0.4554, 0.1475], ["O", "4a", 0.144, 0.1157, 0.0877], ["O", "4a", 0.188, 0.1707, 0.8139], ["O", "4a", 0.2508, 0.499, 0.504], ["O", "4a", 0.3257, 0.1645, 0.6955], ["O", "4a", 0.3542, 0.1287, 0.4131], ["O", "4a", 0.4156, 0.4678, 0.3511], ["O", "4a", 0.4866, 0.3719, 0.661]], "relaxed_in": "r²SCAN+U (U = 1 eV on V)", "starting_structure": "a calculated one from the Alexandria database"}, "values": {"electron_mass_mₑ": 1.7, "electron_masses_by_direction_mₑ": {"at 13° from the normal to the ab plane": 1.3, "along b": 1.4, "at 13° from a": 3.8}, "electron_density_of_states_mass_mₑ": 1.1, "effective_density_of_conduction_states_at_300_K_per_cm3": 3e+19, "conduction_bottom_at": "zone-boundary point k = (1, 0, 0)", "distance_to_the_next_conduction_band_of_its_spin_eV": 0.21, "distance_to_the_conduction_bottom_of_the_other_spin_eV": 0.28, "hole_mass_mₑ": 4.3, "hole_masses_by_direction_mₑ": {"at 5° from c": 2.9, "along b": 3.3, "at 5° from the normal to the bc plane": 19}, "hole_density_of_states_mass_mₑ": 4.6, "effective_density_of_valence_states_at_300_K_per_cm3": 2.5e+20, "valence_top_at": "zone-boundary point k = (0.5, 0.5, 0)", "distance_to_the_next_valence_band_of_its_spin_eV": 0.06, "distance_to_the_valence_top_of_the_other_spin_eV": 2.11}, "ground_state": {"method": "r²SCAN+U", "program": "dft", "energy_above_hull_meV_per_atom": 54, "magnetic_order": "ferromagnetic", "kind_of_order_is_decided_in_this_method": false}, "notes_on_the_results": {"notes": ["The gap of these bands, 0.79 eV, is well under HSE06's, 1.86, but HSE06 can overstate the gaps of such compounds, so either may be the nearer.", "The remaining notes are on the crystal's structure and ground state.", "The magnetic order is undecided, since the lowest states are too close to rank with confidence."], "on_the_method": {"known_error": "We have no test on magnets or on bands as narrow as its holes', whose masses depend strongly on the functional and the U, and whose real carriers often hop as small polarons."}}, "run_times": {"this_property": ["r²SCAN+U single point with band energies, 6 runs (26 atoms, 108 k-points, spin-polarised): from 32 s (bands at 1 k-point) to 2.8 min (bands at 320 k-points) on 16 vCPUs, summing to 10 min.", "BoltzTraP2, band interpolation and Boltzmann transport (26 atoms, 8 bands, 513 irreducible k-points): 6 s on 4 vCPUs (AMD EPYC).", "Together these used 2.8 vCPU-hours."]}}